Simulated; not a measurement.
{"material": "amorphous Si₇₁Ca₂₉ oxynitride with 66% N", "nominal_atomic_percent": {"Ca": 12.69, "N": 37.12, "O": 19.13, "Si": 31.06}, "how_its_cells_were_made": "The learned potential PET-MAD-S 1.6 cooled 6 melts of about 100 atoms (starting temperature 3400 to 4100 K) at 74 to 91 K/ps, with its pressure corrected to DFT's, to 45% of their starting temperature, and then to 300 K in a few ps. VASP, in r²SCAN+rVV10 without spin, then relaxed each glass's atoms and volume at 0 K. Springs kept the hot anions from pairing. So fast a quench leaves more disorder than a real glass has, and the composition may really crystallise or unmix.", "cell": "Number 5 of 6. One cell's values scatter about the glass's.", "atoms_in_the_cell": {"Ca": 12, "N": 36, "O": 18, "Si": 30}, "structure": {"method": "A learned potential's quench, last relaxed in r²SCAN+rVV10 by our DFT code.", "cubic_cell_side_angstrom": 10.648, "positions_angstrom": {"Ca": [[9.55, 4.53, 3.43], [3.64, 3.31, 8.95], [7.01, 5.69, 6.29], [1.87, 3.44, 2.01], [6.9, 2.16, 6.31], [0.4, 6.16, 10.15], [7.6, 7.77, 8.71], [2.93, 4.88, 5.05], [7.9, 1.49, 3.03], [4.38, 0.89, 3.01], [10.03, 4.07, 7.04], [1.47, 10.0, 4.55]], "N": [[3.92, 3.54, 3.28], [10.54, 7.64, 1.85], [1.21, 2.67, 8.28], [4.25, 6.69, 4.51], [0.12, 2.02, 3.18], [1.57, 9.08, 0.25], [1.23, 8.32, 8.4], [9.94, 8.41, 4.57], [0.42, 10.61, 8.85], [9.16, 8.95, 7.31], [5.92, 7.88, 6.49], [5.44, 7.96, 2.06], [10.09, 0.33, 5.36], [6.25, 3.33, 2.35], [4.73, 5.09, 0.78], [2.46, 0.8, 9.94], [3.96, 7.4, 10.21], [9.98, 10.1, 1.92], [2.04, 0.3, 2.34], [7.76, 5.6, 2.28], [2.67, 8.3, 2.76], [7.84, 8.37, 2.66], [3.36, 6.64, 7.22], [3.96, 2.4, 0.8], [2.46, 0.78, 6.19], [2.09, 5.9, 1.42], [5.29, 10.54, 6.86], [0.83, 6.05, 3.86], [4.18, 9.96, 0.8], [6.66, 7.15, 0.14], [8.76, 3.06, 1.62], [3.48, 9.7, 8.41], [5.52, 5.66, 8.65], [7.12, 4.35, 10.44], [2.99, 8.75, 5.96], [5.26, 9.34, 4.16]], "O": [[0.84, 6.83, 6.34], [9.09, 5.59, 8.87], [9.29, 5.76, 5.47], [5.88, 1.78, 4.4], [9.24, 3.01, 9.55], [5.94, 9.22, 9.51], [8.92, 2.78, 5.03], [2.82, 5.4, 9.51], [0.29, 4.22, 0.55], [7.73, 3.8, 7.64], [7.59, 9.94, 5.34], [3.2, 3.37, 6.72], [9.72, 8.57, 9.97], [0.23, 1.66, 0.44], [6.49, 0.08, 2.17], [5.09, 1.03, 9.41], [6.01, 4.15, 5.22], [0.79, 2.84, 5.65]], "Si": [[4.27, 7.94, 3.43], [5.99, 5.6, 10.28], [0.44, 0.8, 2.08], [3.96, 0.92, 0.03], [9.52, 8.62, 2.89], [6.07, 9.4, 5.74], [1.02, 1.43, 9.39], [7.49, 4.13, 1.48], [10.3, 1.88, 4.81], [4.01, 6.4, 8.74], [3.34, 6.01, 0.4], [10.49, 6.78, 5.04], [5.07, 10.26, 8.58], [3.45, 10.24, 6.76], [1.97, 2.3, 6.75], [2.62, 9.56, 1.52], [2.01, 7.72, 7.05], [5.19, 8.41, 0.24], [4.7, 3.61, 1.69], [1.98, 9.78, 9.31], [6.4, 9.29, 2.82], [9.87, 3.04, 0.42], [4.32, 7.47, 6.01], [9.21, 9.62, 5.75], [7.08, 7.03, 1.82], [10.6, 8.94, 0.7], [1.41, 6.94, 2.53], [5.52, 3.33, 3.95], [8.2, 4.23, 9.14], [10.34, 9.15, 8.44]]}}, "density": {"method": "The volume that VASP's r²SCAN+rVV10 gave after the learned potential's quench.", "known_error": "It was 4% from the measured density (root mean square) in 45 oxide glasses and dense films.", "g_per_cm3": 2.91}, "thermal_conductivity": {"method": "Calculated by the harmonic theory of Allen and Feldman, in r²SCAN+rVV10 without spin, by our plane-wave PAW DFT code. That relaxed the cell's atoms again at its volume, to 0.003 eV/Å, and found its force constants by perturbation theory, at 500 eV and Γ. They were interpolated to 4×4×4 wavevectors, with the long-ranged forces of the Born charges. A mode's diffusivity sums its couplings to the others by the heat flux, and we gave that sum's delta function a Gaussian's standard deviation of 1.6 meV, which is four spacings of the lower half of the modes. The modes have Bose–Einstein statistics, and the structure is frozen at every temperature. Anharmonicity, the long free paths of sound waves, any electrons' heat and a film's interfaces are left out.", "known_error": "It usually reads low, and it failed its check on films. For about 55 bulk oxide glasses at room temperature, it gave a median 0.8 of the measured value, and 0.65 to 1.1 for eight in ten. About a quarter of those were measured as diffusivities, which we multiplied by our own heat capacities. For 19 oxide and nitride films the median was 0.8 too, but that range was 0.5 to 1.6, and it predicted the changes between one laboratory's films no better than assuming none. In–Zn and In–Ga–Zn oxides read 0.45 to 0.75, and no oxide of Hf or Zr could be checked. Other temperatures are nearly unchecked, and the cold values can be much lower still, as Si₃N₄'s was at 100 K.", "at_300_k_w_per_m_k": 0.926, "along_x_y_and_z_at_300_k_w_per_m_k": [0.949, 0.753, 1.08], "by_temperature_w_per_m_k": {"100 K": 0.41, "150 K": 0.605, "200 K": 0.746, "250 K": 0.849, "300 K": 0.926, "400 K": 1.03, "500 K": 1.09, "600 K": 1.13}}, "dielectric_response": {"method": "Perturbation theory in r²SCAN+rVV10 by our DFT code, on a shifted 2×2×2 mesh, with the ions' part from the harmonic modes at Γ. One soft mode can dominate that part in a cell.", "known_error": "These weren't themselves checked against measurements. In 356 oxide cells both constants were a median 2% above those of a method in VASP, whose static constant erred by about 25% against measured oxides. That one was 1.6 to 1.8 times too high for five of nine films with much La or Zr, and only 0.4 to 0.6 of the four highest measured constants, those of Nb₂O₅, SrTa₂O₆, LaLuO₃ and a bismuth borate.", "electronic_dielectric_constant": 3.55, "static_dielectric_constant": 10.8, "mean_born_charges_e": {"Ca": 2.45, "N": -2.33, "O": -2.03, "Si": 3.04}}, "run_times": ["r²SCAN+rVV10 relaxation, perturbation theory with a field and Allen–Feldman sums in our DFT code (96 atoms): 457 s on 16 vCPUs (AMD EPYC)."]}